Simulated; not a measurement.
{"formula": "HgZnSe2", "space_group": "Pna2_1", "property": "infrared spectrum", "method": {"name": "r²SCAN+rVV10, from the harmonic vibrations at Γ and the Born charges, with the response to a field in r²SCAN", "program": "dft", "known_error": "In our tests of r²SCAN on 200 measured infrared and Raman lines of 41 crystals, half of the frequencies were within 1.6% and nine in ten within 7%, soft ones worst, but no intensity was compared with a measurement."}, "notes": ["By symmetry, the optical modes are 12A2, seen in Raman spectra alone; and 11A1 + 11B1 + 11B2, seen in both Raman and infrared spectra.", "Only a few kinds of bond are examined in naming a mode's motion, so it may also stretch others.", "The lines are at their harmonic, transverse frequencies. Stability away from Γ wasn't calculated. Intensities are areas, averaged over directions and for a mole of the formula as it's written. A relative one has the largest as 100, and is null where symmetry forbids the line. Brackets give the direction of the field that is absorbed. Only the main shares of the kinetic energy are given.", "The values leave out spin–orbit coupling.", "The remaining notes are on the crystal's structure and ground state.", "Without spin–orbit coupling, a narrow gap in r²SCAN+rVV10 of a compound of Sb, Te, Hg or Tl can be too wide as well as too narrow."], "caution": "Some of these results are doubtful; see the notes after them.", "structure": {"cell": {"a": 7.162, "b": 8.323, "c": 6.83}, "sites": [["Hg", "4a", 0.0875, 0.1241, 0], ["Zn", "4a", 0.0788, 0.6255, 0.0027], ["Se", "4a", 0.0678, 0.6113, 0.6452], ["Se", "4a", 0.0963, 0.1387, 0.6113]], "relaxed_in": "r²SCAN+rVV10", "starting_structure": "a calculated one from the Alexandria database"}, "values": {"infrared_active_lines": 33, "strongest_line_cm-1": 161, "its_intensity_km_per_mol": 107, "total_intensity_km_per_mol": 730, "highest_polar_longitudinal_frequency_cm-1": 234, "lines": [{"frequency_cm-1": 24, "symmetry": "A1 (∥ c)", "relative_intensity": 0, "raman_active": true, "kinetic_energy": "Hg 80%, Se 18%"}, {"frequency_cm-1": 24, "symmetry": "A2", "relative_intensity": null, "raman_active": true, "kinetic_energy": "Hg 77%, Se 19%"}, {"frequency_cm-1": 25, "symmetry": "B1 (∥ a)", "relative_intensity": 0, "raman_active": true, "kinetic_energy": "Hg 71%, Se 22%"}, {"frequency_cm-1": 26, "symmetry": "A1 (∥ c)", "relative_intensity": 0, "raman_active": true, "kinetic_energy": "Hg 77%, Se 17%"}, {"frequency_cm-1": 35, "symmetry": "A2", "relative_intensity": null, "raman_active": true, "kinetic_energy": "Hg 79%, Se 17%"}, {"frequency_cm-1": 35, "symmetry": "B2 (∥ b)", "relative_intensity": 1, "raman_active": true, "kinetic_energy": "Hg 82%"}, {"frequency_cm-1": 42, "symmetry": "B2 (∥ b)", "relative_intensity": 0, "raman_active": true, "kinetic_energy": "Hg 74%, Se 16%"}, {"frequency_cm-1": 43, "symmetry": "B1 (∥ a)", "relative_intensity": 0, "raman_active": true, "kinetic_energy": "Hg 68%, Se 20%"}, {"frequency_cm-1": 43, "symmetry": "A2", "relative_intensity": null, "raman_active": true, "kinetic_energy": "Hg 70%, Se 17%"}, {"frequency_cm-1": 50, "symmetry": "B1 (∥ a)", "relative_intensity": 8, "raman_active": true, "kinetic_energy": "Zn 39%, Hg 31%, Se 30%"}, {"frequency_cm-1": 55, "symmetry": "A1 (∥ c)", "relative_intensity": 7, "raman_active": true, "kinetic_energy": "Zn 44%, Se 35%, Hg 21%"}, {"frequency_cm-1": 66, "symmetry": "A1 (∥ c)", "relative_intensity": 4, "raman_active": true, "kinetic_energy": "Zn 49%, Se 38%"}, {"frequency_cm-1": 66, "symmetry": "B2 (∥ b)", "relative_intensity": 9, "raman_active": true, "kinetic_energy": "Zn 44%, Se 30%, Hg 27%"}, {"frequency_cm-1": 68, "symmetry": "A2", "relative_intensity": null, "raman_active": true, "kinetic_energy": "Zn 57%, Se 42%"}, {"frequency_cm-1": 105, "symmetry": "B1 (∥ a)", "relative_intensity": 3, "raman_active": true, "kinetic_energy": "Se 35%, Zn 33%, Hg 32%"}, {"frequency_cm-1": 106, "symmetry": "A2", "relative_intensity": null, "raman_active": true, "kinetic_energy": "Zn 35%, Se 33%, Hg 32%"}, {"frequency_cm-1": 126, "symmetry": "B2 (∥ b)", "relative_intensity": 36, "raman_active": true, "kinetic_energy": "Se 35%, Zn 35%, Hg 30%"}, {"frequency_cm-1": 129, "symmetry": "A1 (∥ c)", "relative_intensity": 21, "raman_active": true, "kinetic_energy": "Zn 35%, Hg 33%, Se 32%"}, {"frequency_cm-1": 130, "symmetry": "A2", "relative_intensity": null, "raman_active": true, "kinetic_energy": "Se 50%, Zn 43%"}, {"frequency_cm-1": 135, "symmetry": "B1 (∥ a)", "relative_intensity": 4, "raman_active": true, "kinetic_energy": "Se 40%, Zn 39%, Hg 21%"}, {"frequency_cm-1": 140, "symmetry": "B2 (∥ b)", "relative_intensity": 0, "raman_active": true, "kinetic_energy": "Zn 46%, Se 31%, Hg 24%"}, {"frequency_cm-1": 153, "symmetry": "A1 (∥ c)", "relative_intensity": 3, "raman_active": true, "kinetic_energy": "Se 82%"}, {"frequency_cm-1": 156, "symmetry": "B1 (∥ a)", "relative_intensity": 70, "raman_active": true, "kinetic_energy": "Se 76%"}, {"frequency_cm-1": 157, "symmetry": "A2", "relative_intensity": null, "raman_active": true, "kinetic_energy": "Se 79%"}, {"frequency_cm-1": 158, "symmetry": "B1 (∥ a)", "relative_intensity": 49, "raman_active": true, "kinetic_energy": "Se 84%"}, {"frequency_cm-1": 161, "symmetry": "A1 (∥ c)", "relative_intensity": 100, "raman_active": true, "kinetic_energy": "Se 75%"}, {"frequency_cm-1": 164, "symmetry": "B2 (∥ b)", "relative_intensity": 4, "raman_active": true, "kinetic_energy": "Se 98%"}, {"frequency_cm-1": 169, "symmetry": "A2", "relative_intensity": null, "raman_active": true, "kinetic_energy": "Se 86%"}, {"frequency_cm-1": 169, "symmetry": "B2 (∥ b)", "relative_intensity": 53, "raman_active": true, "kinetic_energy": "Se 70%, Zn 18%"}, {"frequency_cm-1": 172, "symmetry": "A1 (∥ c)", "relative_intensity": 0, "raman_active": true, "kinetic_energy": "Se 99%"}, {"frequency_cm-1": 177, "symmetry": "A2", "relative_intensity": null, "raman_active": true, "kinetic_energy": "Se 85%"}, {"frequency_cm-1": 184, "symmetry": "B1 (∥ a)", "relative_intensity": 12, "raman_active": true, "kinetic_energy": "Se 80%, Zn 16%"}, {"frequency_cm-1": 187, "symmetry": "B2 (∥ b)", "relative_intensity": 14, "raman_active": true, "kinetic_energy": "Se 92%", "motion": "stretches Zn–Se"}, {"frequency_cm-1": 192, "symmetry": "A1 (∥ c)", "relative_intensity": 63, "raman_active": true, "kinetic_energy": "Zn 52%, Se 47%", "motion": "stretches Zn–Se"}, {"frequency_cm-1": 200, "symmetry": "B2 (∥ b)", "relative_intensity": 83, "raman_active": true, "kinetic_energy": "Se 55%, Zn 44%", "motion": "stretches Zn–Se"}, {"frequency_cm-1": 205, "symmetry": "A2", "relative_intensity": null, "raman_active": true, "kinetic_energy": "Zn 51%, Se 48%", "motion": "stretches Zn–Se"}, {"frequency_cm-1": 205, "symmetry": "B2 (∥ b)", "relative_intensity": 3, "raman_active": true, "kinetic_energy": "Se 57%, Zn 43%", "motion": "stretches Zn–Se"}, {"frequency_cm-1": 209, "symmetry": "B1 (∥ a)", "relative_intensity": 0, "raman_active": true, "kinetic_energy": "Se 53%, Zn 47%", "motion": "stretches Zn–Se"}, {"frequency_cm-1": 211, "symmetry": "A2", "relative_intensity": null, "raman_active": true, "kinetic_energy": "Se 62%, Zn 38%", "motion": "stretches Zn–Se"}, {"frequency_cm-1": 212, "symmetry": "B1 (∥ a)", "relative_intensity": 2, "raman_active": true, "kinetic_energy": "Se 61%, Zn 38%", "motion": "stretches Zn–Se"}, {"frequency_cm-1": 215, "symmetry": "A1 (∥ c)", "relative_intensity": 0, "raman_active": true, "kinetic_energy": "Se 57%, Zn 43%", "motion": "stretches Zn–Se"}, {"frequency_cm-1": 219, "symmetry": "B2 (∥ b)", "relative_intensity": 17, "raman_active": true, "kinetic_energy": "Se 66%, Zn 34%", "motion": "stretches Zn–Se"}, {"frequency_cm-1": 220, "symmetry": "B1 (∥ a)", "relative_intensity": 68, "raman_active": true, "kinetic_energy": "Se 62%, Zn 38%", "motion": "stretches Zn–Se"}, {"frequency_cm-1": 220, "symmetry": "A2", "relative_intensity": null, "raman_active": true, "kinetic_energy": "Se 61%, Zn 39%", "motion": "stretches Zn–Se"}, {"frequency_cm-1": 221, "symmetry": "A1 (∥ c)", "relative_intensity": 46, "raman_active": true, "kinetic_energy": "Se 63%, Zn 37%", "motion": "stretches Zn–Se"}]}, "ground_state": {"method": "r²SCAN+rVV10", "program": "dft", "energy_above_hull_meV_per_atom": 20, "magnetic_order": "none"}, "notes_on_the_results": {"notes": ["The second strongest line, at 200 cm⁻¹, is 83% as strong as the strongest, so a small error could make them change places.", "The Born charges, as means over directions and each element's atoms, are 2.68 for Hg, 2.10 for Zn and −2.39 for Se."]}, "run_times": {"this_property": ["r²SCAN+rVV10 finite-difference Γ-point phonons with their ground state (16 atoms, 96 k-points): 7.8 min on 16 vCPUs (AMD EPYC).", "r²SCAN DFPT permittivity and Born charges with their ground state (16 atoms, 96 k-points, further k-points of its own for the field's response): 4.8 min on 16 vCPUs (Intel Xeon).", "Together these used 3.4 vCPU-hours."]}}